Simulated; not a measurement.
{"material": "amorphous Si₅₄Al₂₉B₁₇ oxide", "family": "silicate glasses and oxynitrides", "design": {"base": "Si", "second": "B", "second_percent": 17, "third": "Al", "third_percent": 29, "fourth": null, "fourth_percent": 0, "nitrogen": 0}, "nominal_atomic_percent": {"Al": 10.47, "B": 6.14, "O": 63.9, "Si": 19.49}, "method": "The learned potential PET-MAD-S 1.6 cooled 6 melts of about 97 atoms (starting temperature 4000 to 4400 K) at 110 to 120 K/ps, with its pressure corrected to DFT's, to 45% of their starting temperature, and then to 300 K in a few ps. r²SCAN+rVV10 then relaxed each glass's atoms and volume at 0 K. Springs kept the hot anions from pairing. So fast a quench leaves more disorder than a real glass has, and the composition may really crystallise or unmix. VASP then calculated the cells in r²SCAN+rVV10 at one k-point, without spin. A cell counts as relaxed if no force is over 0.15 eV/Å. A learned potential proposes how the ions follow a strain or a field, and directions in which it slides are pinned. That can leave one cell's modulus a fifth too high. The moduli are Voigt's averages, an upper bound. Neighbours are counted within 1.32 times the cation's usual distance to its three nearest anions, and their means are over the cations. The mean bond length averages each kind of bond's median. The formation energy is from the elements' crystals and molecules, whose runs had their own cutoff and k-meshes, with no correction. The electrons' responses are plain r²SCAN's. The spectrum is of independent electrons on a finer mesh, with the empty bands raised by HSE06's shift. Tauc's line is fitted where α is 30,000 to 200,000 per cm, and no gap is given where it ends well below the cells' lowest transitions. The index is at 633 nm, from ε∞ in a finite field, with that spectrum's dispersion.", "check_against_measurements": {"summary": "Against measurements on dense films and bulk glasses of oxides and oxynitrides, this method's mean error, and its root-mean-square error in a change, were: density 1% low and 5% (45 cases); Young's modulus 18% low and 21% (29 cases); index 1% high and 3% (34 cases); dielectric constant κ 3% low and 37% (76 cases); Tauc gap 13% low and 23% (31 cases, and 1 with no value). Over amorphous materials of all sorts, they were 1% high and 2% for 50 bond lengths, and 1% high and 13% for 53 coordination numbers. No formation energy or thermal conductivity was compared.", "properties": {"density": {"bar": "met", "least_change_taken_as_resolved": "12%"}, "Young's modulus": {"bar": "missed, with an error in a change of 21% (23% among films), against a bar of 11% and 64% for predicting no change", "least_change_taken_as_resolved": "26%"}, "refractive index": {"bar": "missed, with an error in a change of 4.1% among films, against a bar of 3.5% and 19% for predicting no change", "least_change_taken_as_resolved": "7%"}, "dielectric constant κ": {"bar": "missed, with an error in a change of 37% (45% among films), against a bar of 15% and 90% for predicting no change", "least_change_taken_as_resolved": "57%"}, "Tauc gap": {"bar": "missed, with an error in a change of 23%, against a bar of 9% and 39% for predicting no change", "least_change_taken_as_resolved": "26%"}, "mean bond length": {"bar": "missed, with an error in a change of 2.7% among films, against a bar of 2% and 22% for predicting no change", "least_change_taken_as_resolved": "4%"}, "mean coordination number": {"bar": "missed, with an error in a change of 13% (15% among films), against a bar of 10% and 69% for predicting no change", "least_change_taken_as_resolved": "17%"}}}, "density_g_per_cm3": {"mean": 2.328, "standard_error": 0.039, "cells": 6}, "youngs_modulus_gpa": {"mean": 64.651, "standard_error": 4.221, "cells": 6}, "refractive_index": {"mean": 1.506, "standard_error": 0.011, "cells": 4}, "static_dielectric_constant": {"mean": 4.75, "standard_error": 0.143, "cells": 4}, "tauc_gap_ev": {"mean": 6.795, "standard_error": 0.089, "cells": 4}, "mean_coordination": {"mean": 3.886, "standard_error": 0.026, "cells": 6}, "mean_bond_length_angstrom": {"mean": 1.632, "standard_error": 0.005, "cells": 6}, "formation_energy_ev_per_atom": {"mean": -2.923, "standard_error": 0.003, "cells": 6}, "reuss_lower_bound_on_youngs_modulus_gpa": 55.044, "neighbours": {"Al": {"O": {"number": 4.183, "median_distance_angstrom": 1.773}}, "B": {"O": {"number": 2.972, "median_distance_angstrom": 1.367}}, "O": {"Al": {"number": 0.675, "median_distance_angstrom": 1.773}, "B": {"number": 0.288, "median_distance_angstrom": 1.367}, "Si": {"number": 1.231, "median_distance_angstrom": 1.616}}, "Si": {"O": {"number": 4.018, "median_distance_angstrom": 1.616}}}, "spectrum": {"note": "Near and below the gap it includes the defect states that so fast a quench leaves.", "photon_energy_ev": [5.8, 6.3, 6.8, 7.3, 7.8, 8.3, 8.8, 9.3, 9.8], "epsilon_2": [0.002, 0.004, 0.029, 0.072, 0.16, 0.277, 0.494, 0.711, 0.999]}, "notes_on_the_results": {"remarks": ["HSE06's highest filled and lowest empty levels at Γ, which may be a defect's, lie 6.19, 6.17, 5.67, 5.81 eV apart in the cells. It puts the six levels on each side of the gap 1.14 eV further apart, on average, than r²SCAN does.", "Tauc's line is fitted to the cells' mean r²SCAN spectrum of independent electrons, raised by that much, where α is 30,000 to 200,000 cm⁻¹. α first reaches 10,000 cm⁻¹ at 7.10 eV and 100,000 cm⁻¹ at 8.65 eV.", "The cells' own indices are 1.493, 1.518, 1.531, 1.481, and those cells' mean density is 2.330 g/cm³."]}, "run_times": ["melt and quench on the learned potential PET-MAD-S 1.6 (with VASP's single points, to correct its pressure), 6 runs (97 atoms): 4,519 to 4,938 s each on 4 vCPUs (Intel Xeon).", "r²SCAN+rVV10 relaxation in VASP, 6 runs (97 atoms): 233 to 867 s each on 16 vCPUs (AMD EPYC, Intel Xeon).", "r²SCAN response to a field in VASP, 4 runs (97 atoms): 610 to 1,433 s each on 16 vCPUs (AMD EPYC, Intel Xeon).", "r²SCAN+rVV10 force constants in VASP, 4 runs (97 atoms): 387 to 766 s each on 16 vCPUs (AMD EPYC).", "r²SCAN+rVV10 elastic constants in VASP, 6 runs (97 atoms): 587 to 1,064 s each on 16 vCPUs (AMD EPYC, Intel Xeon).", "HSE06 levels in VASP, 4 runs (97 atoms): 97 to 496 s each on 16 vCPUs (AMD EPYC).", "r²SCAN optical spectrum in VASP, 4 runs (97 atoms): 393 to 819 s each on 16 vCPUs (AMD EPYC).", "r²SCAN response to a field in VASP (again, by damped steps, as the Born charges had missed their sum rule), 2 runs (97 atoms): 1,692 to 2,587 s each on 16 vCPUs (AMD EPYC)."]}